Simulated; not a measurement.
{"title": "Ge₂H₆(g) → GeH₃* + GeH₃*, at the two atoms of one dimer (bare Ge and bare Ge) on otherwise H-covered Si(001)-2×1", "sort": "dissociative adsorption", "process": "epitaxy on Si from the vapour, or its doping, pretreatment or contamination", "equation": "Ge₂H₆(g) → GeH₃* + GeH₃*", "surface": "H-covered Si(001)-2×1: rows of dimers, eight to a cell. Each dangling bond bears H, except at the reacting site. The site is the two atoms of one dimer (Ge and Ge), which are bare. What it costs to uncover a site isn't counted. In the equation, * marks a group on the surface.", "molecules": ["digermane"], "series": [{"series": "dissociative adsorption, as the site's atoms change (reaction: Ge₂H₆(g) → GeH₃* + GeH₃*; crystal: Si; face: (001)-2×1; cover of the other sites: H; site: the two atoms of one dimer)", "what_changes": "the site's atoms", "here": "at the two atoms of one dimer (bare Ge and bare Ge)"}, {"series": "dissociative adsorption, as the reaction changes (crystal: Si; face: (001)-2×1; cover of the other sites: H; at the two atoms of one dimer (bare Ge and bare Ge))", "what_changes": "the reaction", "here": "Ge₂H₆(g) → GeH₃* + GeH₃*"}, {"series": "dissociative adsorption, as the crystal changes (reaction: Ge₂H₆(g) → GeH₃* + GeH₃*; face: (001)-2×1; cover of the other sites: H; strain: that of growth on Si; at the two atoms of one dimer (bare Ge and bare Ge))", "what_changes": "the crystal", "here": "Si"}, {"series": "dissociative adsorption, as the face changes (reaction: Ge₂H₆(g) → GeH₃* + GeH₃*; crystal: Si; cover of the other sites: H; site's atoms: Ge and Ge)", "what_changes": "the face", "here": "(001)-2×1, at the two atoms of one dimer (bare Ge and bare Ge)"}, {"series": "dissociative adsorption, as the site changes (reaction: Ge₂H₆(g) → GeH₃* + GeH₃*; crystal: Si; face: (001)-2×1; cover of the other sites: H; site's atoms: Ge and Ge)", "what_changes": "the site", "here": "at the two atoms of one dimer (bare Ge and bare Ge)"}], "method": {"slab": "The slab has 7 atomic layers, and was built at the bulk's r²SCAN+rVV10 lattice constants. Its lowest two layers are held, as is the underside's ending of H. The top's reconstruction and cover were chosen, and weren't tested against others. For this record DFT relaxed all but the 64 held atoms of the slab's 158 (Ge₂Si₁₁₀H₄₆), in a periodic cell of 15.37 by 15.37 Å at 90° (2.36 nm²) that is 27.5 Å high.", "dft": "Plane-wave PAW DFT in our DFT code, with a cutoff of 510 eV (around which the plane waves fade out), the single k-point (0.25, 0.25), Gaussian smearing of 0.02 eV and a dipole correction. Each gas is one molecule in a box, at the same cutoff. Structures were converged on r²SCAN+rVV10's own forces, to 0.03 eV/Å unless a doubt says otherwise, by our optimiser, in which a learned potential only chooses the next point. Each energy is then a single point with a search for lower electronic states, magnetic ones included. The values in HSE06-D3(BJ), rev-vdW-DF2, RPBE and ωB97M-V are such single points on r²SCAN+rVV10's structures, and not those methods' own minima or saddles. RPBE has no dispersion term, so can put a state that dispersion binds, as it does a large adsorbed molecule, far too high.", "search": "Paths were searched with the potential PET-MAD (PET-MAD-S 1.6, learned from r²SCAN without spin), with D3(BJ) added. From 2 choices of reacting atoms it relaxed 104 poses with the bonds half made, tried to climb from 11 of them to saddles, and drove the bonds from 10 other starts, and found 13 paths, repeats included. 3 of the lowest paths were then tried in DFT. The record gives one that runs downhill from the gas if there is one, and otherwise the lowest, preferring those without side reactions. Each saddle has a negative curvature in DFT, and was followed down on both sides. A lower path, or another reaction altogether, may exist. Any barrier between the gas and the path's start wasn't searched for in DFT.", "zero_point_terms": "They are harmonic, from the vibrations of 14 atoms at and around the reacting bonds, with all the others held. Each is for r²SCAN+rVV10's own states, and needn't suit a method whose value is between others.", "warnings": "The optimiser's points go through the program's interface for dynamics, which can warn of a trajectory's energy whenever the search jumps to an unrelated structure. A real change of electronic state at a given structure shows against its single point, and is then listed as a doubt."}, "known_errors": ["This sort of step missed our check against measurements. Against 3 measured activation energies of hydrides' and HCl's sticking on Si(001) and Ge(001), with zero-point terms added and the lowest of our mechanisms for each, r²SCAN+rVV10 was off by 0.33 eV on average (98% of their mean size), and too low in each. On the same structures the error was 0.26 eV (77%) in HSE06-D3(BJ), 0.21 eV (62%) in rev-vdW-DF2, 0.19 eV (57%) in RPBE. An apparent activation energy of sticking is only a rough measure of the saddle's energy from the gas.", "In 94 random steps of this kind, a second search with two to four times the tries found a path more than 0.1 eV lower, or one with no barrier, in 6, where barriers averaged 1.0 eV. Six slower ones hadn't ended, and neither search can find a mechanism that wasn't among its routes.", "On our structures, mostly of non-metals, VASP's single points repeated 133 of r²SCAN+rVV10's barriers to 0.008 eV on average (1% of their mean size), and 159 reaction energies to 0.012 eV (1%). A finer k-mesh moved such values by under 0.01 eV on average (under 1%), and by 0.17 eV at most.", "Energies are electronic ones, extrapolated to no smearing, with no zero-point, thermal or entropy terms and no spin–orbit coupling. They hold for this slab and coverage, and the slab's size wasn't varied for this case."], "reacting_bonds": {"site_and_mechanism": "GeH₃ goes to a surface Ge atom and GeH₃ to the other", "bonds_to_form": ["Ge159–Ge11", "Ge160–Ge12"], "bonds_to_break": ["Ge159–Ge160"]}, "outcome": "One saddle was found on the path.", "values": [{"quantity": "barrier", "definition": "The energy of the saddle less that of the path's start.", "eV": {"r²SCAN+rVV10": 0.55, "HSE06-D3(BJ)": 0.45, "rev-vdW-DF2": 0.54, "RPBE": 0.86, "ωB97M-V": 0.55}, "agreement": "The slab's 4 methods with dispersion span 0.10 eV, or 18% of r²SCAN+rVV10's value.", "zero_point_term_to_add_eV": {"r²SCAN+rVV10": 0.02}}, {"quantity": "saddle's energy from the gas", "definition": "The energy of the saddle less that of the reactants apart. It's negative where the saddle lies below the gas's level.", "eV": {"r²SCAN+rVV10": 0.05, "HSE06-D3(BJ)": -0.21, "rev-vdW-DF2": 0.07, "RPBE": 1.0, "ωB97M-V": -0.03}, "agreement": "The slab's 4 methods with dispersion disagree on the sign, and span 0.28 eV. RPBE, without dispersion, has the same sign as r²SCAN+rVV10.", "zero_point_term_to_add_eV": {"r²SCAN+rVV10": 0.03}}, {"quantity": "reverse barrier", "definition": "The energy of the saddle less that of the path's end.", "eV": {"r²SCAN+rVV10": 2.29, "HSE06-D3(BJ)": 2.24, "rev-vdW-DF2": 2.03, "RPBE": 2.32, "ωB97M-V": 2.35}, "agreement": "The slab's 4 methods with dispersion span 0.32 eV, or 14% of r²SCAN+rVV10's value.", "zero_point_term_to_add_eV": {"r²SCAN+rVV10": 0.0}}, {"quantity": "largest rise", "definition": "Each method's own largest rise from one state to a later one, between the reactants and the products, among the states that it calculated. In r²SCAN+rVV10 it's from the path's start to the saddle.", "eV": {"r²SCAN+rVV10": 0.55, "HSE06-D3(BJ)": 0.45, "rev-vdW-DF2": 0.54, "RPBE": 1.0, "ωB97M-V": 0.55}, "agreement": "The slab's 4 methods with dispersion span 0.10 eV, or 18% of r²SCAN+rVV10's value.", "zero_point_term_to_add_eV": {"r²SCAN+rVV10": 0.02}}, {"quantity": "adsorption energy", "definition": "The energy of the path's start less that of the reactants apart. It's negative where the gas binds, before it reacts. Only places near the reacting sites were searched.", "eV": {"r²SCAN+rVV10": -0.5, "HSE06-D3(BJ)": -0.66, "rev-vdW-DF2": -0.47, "RPBE": 0.13, "ωB97M-V": -0.58}, "agreement": "The slab's 4 methods with dispersion agree on the sign, and span 0.19 eV, or 38% of r²SCAN+rVV10's value. RPBE, without dispersion, has the opposite sign to r²SCAN+rVV10.", "zero_point_term_to_add_eV": {"r²SCAN+rVV10": 0.01}}, {"quantity": "reaction energy", "definition": "The energy of the path's end less that of the reactants apart. It's negative where the step releases energy. The product is the minimum in which this path ends, and may not be the lowest.", "eV": {"r²SCAN+rVV10": -2.24, "HSE06-D3(BJ)": -2.45, "rev-vdW-DF2": -1.95, "RPBE": -1.32, "ωB97M-V": -2.38}, "agreement": "The slab's 4 methods with dispersion agree on the sign, and span 0.50 eV, or 22% of r²SCAN+rVV10's value. RPBE, without dispersion, has the same sign as r²SCAN+rVV10.", "zero_point_term_to_add_eV": {"r²SCAN+rVV10": 0.03}}], "rate_constants": {"about": "log₁₀ of rates in s⁻¹ over one saddle at one site, by harmonic transition-state theory. Each takes its method's energies, and r²SCAN+rVV10's quantum vibrations of the atoms that the zero-point terms cover, with those under 50 cm⁻¹ raised to that. The spread is that of the methods with dispersion. It isn't the whole error, since tunnelling, other paths, anharmonic motion and the other atoms' entropy are left out. None is given where a barrier is too low for the theory, or from a molecule that the method binds by under 3kT. They haven't been checked against measurements, and aren't rates of growth or etching.", "tables": [{"of": "From the gas over the saddle. It's for a free site and an ideal gas at 1 Torr, and holds while adsorbed molecules mostly desorb again. None is given where they would mostly fill the site.", "rates": [{"celsius": 400, "log10_per_second": {"r²SCAN+rVV10": 0.2, "HSE06-D3(BJ)": 2.2, "rev-vdW-DF2": 0.0, "RPBE": -6.9, "ωB97M-V": 0.8}, "spread_in_decades": 2.2}, {"celsius": 600, "log10_per_second": {"r²SCAN+rVV10": 0.5, "HSE06-D3(BJ)": 2.0, "rev-vdW-DF2": 0.4, "RPBE": -5.0, "ωB97M-V": 1.0}, "spread_in_decades": 1.6}, {"celsius": 800, "log10_per_second": {"r²SCAN+rVV10": 0.7, "HSE06-D3(BJ)": 2.0, "rev-vdW-DF2": 0.6, "RPBE": -3.7, "ωB97M-V": 1.1}, "spread_in_decades": 1.4}, {"celsius": 1000, "log10_per_second": {"r²SCAN+rVV10": 0.9, "HSE06-D3(BJ)": 1.9, "rev-vdW-DF2": 0.8, "RPBE": -2.8, "ωB97M-V": 1.2}, "spread_in_decades": 1.1}]}, {"of": "From the path's start over the saddle. The molecule can desorb instead, so this doesn't rank gases by how readily they react.", "rates": [{"celsius": 400, "log10_per_second": {"r²SCAN+rVV10": 7.7, "HSE06-D3(BJ)": 8.4, "rev-vdW-DF2": 7.7, "RPBE": null, "ωB97M-V": 7.7}, "spread_in_decades": 0.7}, {"celsius": 600, "log10_per_second": {"r²SCAN+rVV10": 8.6, "HSE06-D3(BJ)": 9.2, "rev-vdW-DF2": 8.7, "RPBE": null, "ωB97M-V": 8.6}, "spread_in_decades": 0.6}, {"celsius": 800, "log10_per_second": {"r²SCAN+rVV10": 9.2, "HSE06-D3(BJ)": 9.7, "rev-vdW-DF2": 9.3, "RPBE": null, "ωB97M-V": 9.2}, "spread_in_decades": 0.5}, {"celsius": 1000, "log10_per_second": {"r²SCAN+rVV10": 9.6, "HSE06-D3(BJ)": 10.1, "rev-vdW-DF2": 9.7, "RPBE": null, "ωB97M-V": 9.6}, "spread_in_decades": 0.5}]}, {"of": "Backwards from the path's end over the saddle.", "rates": [{"celsius": 400, "log10_per_second": {"r²SCAN+rVV10": -5.3, "HSE06-D3(BJ)": -5.0, "rev-vdW-DF2": -3.4, "RPBE": -5.6, "ωB97M-V": -5.8}, "spread_in_decades": 2.4}, {"celsius": 600, "log10_per_second": {"r²SCAN+rVV10": -1.4, "HSE06-D3(BJ)": -1.1, "rev-vdW-DF2": 0.1, "RPBE": -1.6, "ωB97M-V": -1.8}, "spread_in_decades": 1.9}, {"celsius": 800, "log10_per_second": {"r²SCAN+rVV10": 1.1, "HSE06-D3(BJ)": 1.3, "rev-vdW-DF2": 2.3, "RPBE": 0.9, "ωB97M-V": 0.8}, "spread_in_decades": 1.5}, {"celsius": 1000, "log10_per_second": {"r²SCAN+rVV10": 2.7, "HSE06-D3(BJ)": 2.9, "rev-vdW-DF2": 3.8, "RPBE": 2.6, "ωB97M-V": 2.5}, "spread_in_decades": 1.3}]}]}, "states": {"about": "All of these are r²SCAN+rVV10's, unless a key names another method. An atom's number is its place in the cell, and a bonded neighbour is any atom within about 1.3 times the sum of the covalent radii, which at a saddle can be a mere contact. Energies count from the surface before the step, with any arriving gas far away. An imaginary wavenumber is from DFT's curvature along a direction that the optimiser's model gave, so its size is a lower limit. Stiff vibrations are the harmonic ones above 1300 cm⁻¹, of the atoms around the reacting bonds alone. Bader's charges are left out where their basins were doubtful, and on a slab with covalent bonds between like atoms, where their signs can mislead. Löwdin's are on another scale, and are too positive by the electrons that their orbitals miss, as their mean shows. A slab's gap and edges are those of the whole thin slab at its k-points, surface states and underside included, so they aren't the material's own. Those points omit Γ, so they can overstate even the slab's gap, and serve only to compare states. Where a molecule has no bound empty level, its LUMO is a state of its box. The dipole is the whole cell's, and is positive where its positive end is on top.", "in_order": [{"state": "the surface before the step", "is": "a minimum", "bonded_neighbours_Å": {"Ge11": "Si23 2.38, Si27 2.38, Ge12 2.48", "Ge12": "Si24 2.47, Si28 2.47, Ge11 2.48"}, "loewdin_charges_e": {"Ge11": 0.19, "Ge12": -0.16, "mean of all atoms": 0.04}, "gap_eV": {"r²SCAN+rVV10": 1.22, "HSE06-D3(BJ)": 1.64}, "band_edges_from_the_vacuum_eV": {"r²SCAN+rVV10": {"highest_filled": -5.28, "lowest_empty": -4.06}, "HSE06-D3(BJ)": {"highest_filled": -5.48, "lowest_empty": -3.83}}, "dipole_e_Å": 0.16}, {"state": "the arriving gas", "is": "a molecule of Ge₂H₆", "lengths_Å": {"Ge159–Ge160": 2.4}, "stiff_vibrations_per_cm": [2136, 2141, 2145, 2146, 2155, 2156], "bonded_neighbours_Å": {"Ge159": "H166 1.52, H165 1.52, H164 1.52, Ge160 2.40", "Ge160": "H162 1.52, H163 1.52, H161 1.52, Ge159 2.40"}, "loewdin_charges_e": {"Ge159": 0.28, "Ge160": 0.28, "mean of all atoms": 0.04}, "homo_lumo_gap_eV": {"r²SCAN+rVV10": 6.99, "HSE06-D3(BJ)": 7.16}}, {"state": "the path's start", "is": "a minimum", "energy_eV": -0.5, "lengths_Å": {"Ge159–Ge11": 4.32, "Ge160–Ge12": 3.28, "Ge159–Ge160": 2.4}, "stiff_vibrations_per_cm": [1786, 2130, 2146, 2154, 2167, 2183], "bonded_neighbours_Å": {"Ge11": "Si23 2.47, Si27 2.47, Ge12 2.53", "Ge12": "H161 1.92, Si24 2.39, Si28 2.39, Ge11 2.53", "Ge159": "H166 1.52, H164 1.52, H165 1.52, Ge160 2.40", "Ge160": "H162 1.52, H163 1.53, H161 1.59, Ge159 2.40"}, "loewdin_charges_e": {"Ge11": -0.2, "Ge12": 0.16, "Ge159": 0.3, "Ge160": 0.35, "mean of all atoms": 0.04}, "gap_eV": {"r²SCAN+rVV10": 1.51, "HSE06-D3(BJ)": 1.94}, "dipole_e_Å": 0.55, "other_bonds_since_the_reactants": "Ge12–H161 formed"}, {"state": "the saddle", "is": "a saddle", "energy_eV": 0.05, "lengths_Å": {"Ge159–Ge11": 3.4, "Ge160–Ge12": 2.75, "Ge159–Ge160": 2.68}, "angles_deg": {"Ge160–Ge159–Ge11": 110, "Ge159–Ge160–Ge12": 61}, "imaginary_wavenumber_per_cm": 91, "stiff_vibrations_per_cm": [2053, 2114, 2136, 2152, 2152, 2185], "bonded_neighbours_Å": {"Ge11": "Si23 2.46, Si27 2.46, Ge12 2.61", "Ge12": "Si28 2.42, Si24 2.42, Ge11 2.61, Ge159 2.74, Ge160 2.75", "Ge159": "H164 1.52, H166 1.52, H165 1.54, Ge160 2.68, Ge12 2.74", "Ge160": "H161 1.52, H162 1.52, H163 1.52, Ge159 2.68, Ge12 2.75"}, "loewdin_charges_e": {"Ge11": -0.17, "Ge12": 0.04, "Ge159": 0.36, "Ge160": 0.33, "mean of all atoms": 0.04}, "gap_eV": {"r²SCAN+rVV10": 1.71, "HSE06-D3(BJ)": 2.14}, "dipole_e_Å": 0.47}, {"state": "the path's end", "is": "a minimum", "energy_eV": -2.24, "lengths_Å": {"Ge159–Ge11": 2.42, "Ge160–Ge12": 2.42, "Ge159–Ge160": 4.36}, "stiff_vibrations_per_cm": [2114, 2119, 2130, 2133, 2137, 2139], "bonded_neighbours_Å": {"Ge11": "Si27 2.39, Si23 2.39, Ge159 2.42, Ge12 2.50", "Ge12": "Si24 2.40, Si28 2.40, Ge160 2.42, Ge11 2.50", "Ge159": "H166 1.53, H164 1.53, H165 1.53, Ge11 2.42", "Ge160": "H162 1.53, H163 1.53, H161 1.53, Ge12 2.42"}, "loewdin_charges_e": {"Ge11": -0.04, "Ge12": -0.03, "Ge159": 0.27, "Ge160": 0.27, "mean of all atoms": 0.04}, "gap_eV": {"r²SCAN+rVV10": 1.99, "HSE06-D3(BJ)": 2.44}, "dipole_e_Å": 0.23}]}, "structures": {"about": "Positions in Å of the reacting groups and the atoms that hold them, with the vacuum along +z. The slab is periodic in its plane, so two bonded atoms may be printed a cell apart. The minima and saddles are r²SCAN+rVV10's.", "the path's start": "Ge11 8.13 7.68 15.43; Ge12 10.56 7.67 14.75; Si23 7.80 5.84 13.82; Si24 11.43 5.70 13.72; Si27 7.80 9.54 13.82; Si28 11.43 9.66 13.74; Ge159 10.41 9.30 18.71; Ge160 12.23 8.34 17.48; H161 11.59 7.43 16.35; H162 13.14 9.32 16.74; H163 13.07 7.33 18.26; H164 9.68 8.18 19.43; H165 11.00 10.27 19.73; H166 9.48 10.03 17.77", "the saddle": "Ge11 8.03 7.69 15.38; Ge12 10.60 7.69 14.90; Si23 7.79 5.83 13.79; Si24 11.40 5.72 13.76; Si27 7.79 9.55 13.79; Si28 11.40 9.66 13.75; Ge159 10.57 7.73 17.64; Ge160 12.92 7.69 16.36; H161 13.55 7.67 14.97; H162 13.33 8.97 17.09; H163 13.31 6.42 17.11; H164 9.76 6.45 17.76; H165 11.62 7.74 18.76; H166 9.77 9.02 17.70", "the path's end": "Ge11 8.35 7.69 15.04; Ge12 10.85 7.69 15.05; Si23 7.79 5.74 13.76; Si24 11.42 5.75 13.76; Si27 7.79 9.63 13.75; Si28 11.42 9.63 13.77; Ge159 7.35 7.74 17.24; Ge160 11.71 7.66 17.31; H161 13.24 7.54 17.27; H162 11.33 8.94 18.04; H163 11.15 6.46 18.07; H164 6.63 6.42 17.52; H165 8.41 7.95 18.32; H166 6.34 8.88 17.32"}, "run_times": ["relaxations with the learned potential PET-MAD and D3(BJ) (158 atoms): 49 s on 8 vCPUs (AMD EPYC).", "search for the step's paths with the learned potential PET-MAD and D3(BJ) (166 atoms): 2,868 s on 16 vCPUs (AMD EPYC).", "r²SCAN+rVV10 relaxation in our DFT code, with the learned potential PET-MAD choosing the steps, 3 runs (158 to 166 atoms): 60 to 86 s each on 16 vCPUs (AMD EPYC).", "r²SCAN+rVV10 single point in our DFT code, with a search for lower electronic states, 6 runs (158 to 166 atoms): 97 to 164 s each on 16 vCPUs (AMD EPYC, Intel Xeon).", "r²SCAN+rVV10 relaxation of a molecule in our DFT code, with the learned potential PET-MAD choosing the steps (8 atoms): 21 s on 8 vCPUs (AMD EPYC).", "r²SCAN+rVV10 single point of a molecule in our DFT code, with a search for lower electronic states (8 atoms): 20 s on 8 vCPUs (AMD EPYC).", "r²SCAN+rVV10 search for saddles and their ends in our DFT code, with the learned potential PET-MAD choosing the steps (166 atoms): 933 s on 16 vCPUs (AMD EPYC).", "rev-vdW-DF2 single point of a molecule in our DFT code, with a search for lower electronic states (8 atoms): 14 s on 8 vCPUs (AMD EPYC).", "RPBE single point of a molecule in our DFT code, with a search for lower electronic states (8 atoms): 6 s on 8 vCPUs (AMD EPYC).", "HSE06-D3(BJ) single point of a molecule in our DFT code, with a search for lower electronic states (8 atoms): 18 s on 8 vCPUs (AMD EPYC).", "ωB97M-V single point of a molecule in our DFT code, with a search for lower electronic states (8 atoms): 39 s on 8 vCPUs (AMD EPYC).", "rev-vdW-DF2 single point in our DFT code, with a search for lower electronic states (158 atoms): 64 s on 16 vCPUs (AMD EPYC).", "RPBE single point in our DFT code, with a search for lower electronic states (158 atoms): 59 s on 16 vCPUs (AMD EPYC).", "HSE06-D3(BJ) single point in our DFT code, with a search for lower electronic states (158 atoms): 24 s on one H200.", "ωB97M-V single point in our DFT code, with a search for lower electronic states (158 atoms): 78 s on one H200.", "rev-vdW-DF2 single points on 3 structures in our DFT code, with a search for lower electronic states (166 atoms): 193 s on 16 vCPUs (AMD EPYC).", "RPBE single points on 3 structures in our DFT code, with a search for lower electronic states (166 atoms): 141 s on 16 vCPUs (AMD EPYC).", "HSE06-D3(BJ) single points on 3 structures in our DFT code, with a search for lower electronic states (166 atoms): 81 s on one H200.", "ωB97M-V single points on 3 structures in our DFT code, with a search for lower electronic states (166 atoms): 228 s on one H200.", "r²SCAN+rVV10 force constants by finite differences in our DFT code, 4 runs (158 to 166 atoms): 391 to 1,243 s each on 16 vCPUs (AMD EPYC).", "r²SCAN+rVV10 force constants by finite differences in our DFT code (8 atoms): 106 s on 8 vCPUs (AMD EPYC)."]}